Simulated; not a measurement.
{"formula": "ZnBeGe2N4", "space_group": "I-4", "property": "point defect", "of": {"defect": "Al on Be's site"}, "method": {"name": "r²SCAN supercell at one k-point, searched from several starting structures in PBEsol, corrected for its size, and set against HSE06's band edges", "program": "VASP 6.6.1, with our DFT code for the band edges and the permittivity, and pydefect 0.10.1 for the correction"}, "notes": ["Charges from +1 to −1 were calculated, in a supercell of 80 atoms whose images lie 9.7 Å apart. There, at one mean-value k-point, away from Γ, VASP relaxed ten defect structures with PBEsol, and then, with r²SCAN, the best at each charge that the defect held. A relaxation stops, often at its first step in the second functional, once it is predicted to gain under 4 meV more in the first or 8 meV in the second, and that gain is counted. One that runs out of steps may have up to 50 meV left. The size correction (after Kumagai and Oba) uses a static permittivity of 9.7 to 9.8 by axis.", "The remaining notes are on the crystal's structure and ground state.", "The gap in r²SCAN is typically 20 to 30% too narrow, by our tests."], "caution": "Some of these results are doubtful; see the notes after them.", "values": {"host_band_gap_eV": 3.83, "stable_charges": [1, 0], "transition_levels": [{"charges": "+1/0", "above_valence_band_eV": 3.79, "below_conduction_band_eV": 0.04, "kind": "shallow donor"}], "formation_energy_with_fermi_level_at_valence_band_top_eV": {"+1": -1.79, "0": 2.0}, "formation_energy_with_fermi_level_in_mid_gap_eV": 0.13, "growth_for_these_energies": {"chemical_potentials_from_elements_at_0_K_eV": {"Al": -2.59, "Be": -1.71}, "in_equilibrium_with": ["the phases into which the crystal would decompose, in its place", "elemental Ge", "elemental Zn", "solid BeGeN₂ from the Materials Project", "solid ZnGeN₂ from the Materials Project", "solid AlN from the Materials Project"]}}, "structure": {"cell": {"a": 4.352, "c": 8.648}, "sites": [["Zn", "2a", 0, 0, 0], ["Be", "2c", 0, 0.5, 0.25], ["Ge", "2b", 0, 0, 0.5], ["Ge", "2d", 0, 0.5, 0.75], ["N", "8g", 0.2286, 0.2429, 0.3658]], "relaxed_in": "r²SCAN", "starting_structure": "a calculated one from the Open Quantum Materials Database"}, "ground_state": {"method": "r²SCAN", "program": "our DFT code", "energy_above_hull_meV_per_atom": 38, "magnetic_order": "none"}, "notes_on_the_results": {"notes": ["Aligned by the mean electrostatic potential, HSE06's valence-band top lies 0.63 eV below r²SCAN's, and its conduction-band bottom 0.23 eV above r²SCAN's, whose gap is 2.96 eV with the supercell's settings. Unless it is said below, a deep level stays put while those edges move, so its depth changes by that edge's shift.", "The level (+1/0) is shallow: no deeper state of its electron was found by a search that began in PBEsol, and a hydrogen-like model with a calculated band mass of 0.27 free-electron masses binds it by roughly 0.039 eV.", "At a charge of +1, it has 4 N at 1.87 Å, where Be had 4 N at 1.80 Å.", "By these energies the crystal can't form from N₂ at 1000 K and 1 bar (−1.03 eV for N), so, of the growths that its competing phases allow, the one that needs the least of that gas is taken, whether or not it is the best. These energies put the crystal 38 meV per atom above its competing phases of other formulas, so it is taken as level with them, which narrows the chemical potentials' range or fixes them.", "At a charge of −1 the extra electrons spread widely from each of the search's usual starting structures that settled in PBEsol, whose conduction band lies too low. So three distorted starting structures were relaxed again at a k-point where that band lies 0.90 eV higher. The lowest structure that kept those electrons localised was relaxed in r²SCAN at the usual k-point, and kept them there too.", "With the Fermi level at the valence-band top, the formation energy is 6.70 eV at a charge of −1. By these runs that charge is never stable, and in a larger cell the defect may not keep it.", "With the Fermi level less than 1.79 eV above the valence-band top its energy is below zero, so it would form until it had pushed the Fermi level back.", "Only the nearest neighbours are listed, so longer bonds may be left out. HSE06 often makes so wide a gap too narrow, by a few tenths of an eV or, in the widest, by over 2 eV, so levels may lie further from one edge or both than is given, and one just inside the true gap may be missed. The edges' error also passes into the formation energies of charged states, and of those with a shallow or localised carrier."], "on_the_method": {"known_error": "Twenty donors' levels were 0.15 eV from measured ones on average, but the seven deeper than 0.1 eV were 0.4 off and the worst 1.4; formation energies were 0.5 eV off for Schottky and Frenkel pairs, nearly all in halides, and a like calculation of neutral oxygen vacancies was 0.8 eV off."}}, "run_times": {"this_property": ["Our DFT code, r²SCAN single point (8 atoms, 128 k-points): 4 s on 4 vCPUs (AMD EPYC 9R45).", "Our DFT code, HSE06 single point (8 atoms, 128 k-points): 15 s on 16 vCPUs (AMD EPYC).", "Our DFT code, r²SCAN single point with band energies (8 atoms, 245 k-points, bands at 4 k-points): 8 s on 4 vCPUs (AMD EPYC).", "Our DFT code, r²SCAN DFPT Γ-point phonons, permittivity and Born charges with their ground state (8 atoms, 6×6×6 k-mesh, further k-points of its own for the field's response): 18 s on 16 vCPUs (AMD EPYC).", "pydefect, finite-size charge corrections, 10 runs: 2 s each on 4 vCPUs (AMD EPYC), summing to 20 s.", "Its runs, timed or not, include those on the perfect crystal, and any on an element, but not those behind its hull of competing phases."]}}